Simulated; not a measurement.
{"formula": "SrRh2SnSb", "space_group": "P4/nmm", "property": "Mössbauer parameters", "of": {"nucleus": "121Sb"}, "method": {"name": "r²SCAN", "program": "dft", "known_error": "In our tests its isomer shifts missed 16 measured ones by 0.5 mm/s on average, and its quadrupole couplings missed 83 measured ones of various elements, three of them Sb's, by 10% in the median."}, "notes": ["The parameters are for atoms at rest. Velocities are for the γ ray of 37.13 keV. The coupling is eQVzz, for the ground level's tabulated quadrupole moment Q of −543 mb (Stone, IAEA, INDC(NDS)-0833, 2021).", "The isomer shift is against InSb, from the density at the nucleus by a straight line that is fitted to the measured shifts of 16 sites. In our tests that line put InSb itself at +0.47 mm/s, and not at zero. How well it ranks similar crystals hasn't been tested.", "Spin–orbit coupling is left out, which can move the gradients at and beside Sn and Sb. In our tests it moved some heavy elements' by next to nothing, and Bi's in Bi₂Se₃ by over half."], "values": {"sites": {"Sb": {"isomer_shift_mm_per_s": 1.24, "quadrupole_coupling_mm_per_s": 8.04, "Vzz_1e21_V_per_m2": -18.3, "asymmetry": 0, "Vzz_axis": "along c"}}}, "structure": {"origin_choice": 2, "cell": {"a": 4.612, "c": 10.463}, "sites": [["Sr", "2c", 0.25, 0.25, 0.2479], ["Rh", "2a", 0.75, 0.25, 0], ["Rh", "2c", 0.25, 0.25, 0.6202], ["Sn", "2c", 0.25, 0.25, 0.8746], ["Sb", "2b", 0.75, 0.25, 0.5]], "relaxed_in": "r²SCAN", "starting_structure": "a calculated one from the Open Quantum Materials Database"}, "ground_state": {"method": "r²SCAN", "program": "dft", "energy_above_hull_meV_per_atom": 39, "magnetic_order": "none"}, "notes_on_the_results": {"notes": ["By Löwdin's projections, Sb's valence shell holds 1.51 s and 3.31 p electrons, of which the p orbital along the axis of Vzz holds 1.25 electrons, and the two across it 1.03 each on average. These counts move charge from anions to cations, so they compare only between sites with like neighbours, and to about 0.03 electron. In our tests such counts followed large changes of a gradient, but not always those of about 10%. In a few test crystals an s electron was worth about −19 mm/s of shift, and a p electron +1.", "The remaining notes are on the crystal's structure and ground state.", "The crystal lies 39 meV per atom above another structure of this formula, one from OQMD in space group P4/nmm too but with its atoms arranged differently."]}, "run_times": {"this_property": ["r²SCAN single point with electric field gradients (10 atoms, 1,800 k-points): 10 s on 16 vCPUs (AMD EPYC).", "r²SCAN single point with electric field gradients (10 atoms, 800 k-points): 61 s on 4 vCPUs (Intel Xeon).", "r²SCAN single point (10 atoms, 384 k-points): 19 s on 4 vCPUs (AMD EPYC).", "Together these used 8.0 vCPU-minutes."]}}